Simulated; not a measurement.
{"formula": "Eu2TlIn3", "space_group": "P3m1", "property": "relaxed structure and formation energy", "method": {"name": "r²SCAN", "program": "our DFT code", "known_error": "On alloys and other crystals with few anions or none in our tests, it missed measured formation enthalpies by 0.05 eV per atom and volumes by 1.5% on average. Its competing phases and elements may have used any of our builds. Put on one zero, their energies agreed within 0.13 meV per atom in nine of ten, but about one magnetic run in fifty ended in another state."}, "notes": ["A learned potential took the relaxation's first steps, and DFT finished it. No distortion of lower symmetry was looked for, except any that an order of spins or orbitals brings, so the crystal may be unstable against one.", "The values with spin–orbit coupling rest on a further run, with no atom moved and the spins started along c. All the others leave it out. In our tests on six compounds, our DFT code and VASP differed by 0.01 eV per atom on average in the coupling's effect on the formation energy.", "The hull is built from a list of measured and predicted phases of these elements, in the same method. Most of those were relaxed by a learned potential and then loosely by DFT, which in a few left the potential's cell as it was.", "Without spin–orbit coupling, which lowers free atoms of Tl, Pb, Bi and Po, the cohesive energy is too high.", "The states at the Fermi level are averaged over about 0.1 eV.", "A label such as Eu1 counts that element's sites, in the structure's order.", "Our list of phases has no other structure of this formula, so none was compared.", "r²SCAN puts Eu's filled 4f levels too high, which narrows the gap of a compound of divalent Eu or closes it, and its volume can be 5% too small.", "r²SCAN can choose the wrong magnetic order in a metal."], "caution": "Some of these results are doubtful; see the notes after them.", "structure": {"cell": {"a": 5.006, "c": 7.898}, "sites": [["Eu", "1a", 0, 0, 0], ["Eu", "1a", 0, 0, 0.4998], ["Tl", "1b", "1/3", "2/3", 0.1985], ["In", "1b", "1/3", "2/3", 0.789], ["In", "1c", "2/3", "1/3", 0.2975], ["In", "1c", "2/3", "1/3", 0.703]], "relaxed_in": "r²SCAN", "before_relaxation": {"source": "a calculated one from the Open Quantum Materials Database", "space_group": "P3m1", "cell": {"a": 4.98, "c": 7.814}, "sites": [["Eu", "1a", 0, 0, 0], ["Eu", "1a", 0, 0, 0.4995], ["Tl", "1b", "1/3", "2/3", 0.2001], ["In", "1b", "1/3", "2/3", 0.7932], ["In", "1c", "2/3", "1/3", 0.298], ["In", "1c", "2/3", "1/3", 0.702]]}}, "values": {"formation_energy_eV_per_atom": -0.59, "energy_above_hull_meV_per_atom": 4, "cohesive_energy_eV_per_atom": 2.86, "band_gap_eV": 0.0, "states_at_fermi_level_per_eV_per_atom": 0.16, "unenhanced_sommerfeld_coefficient_mJ_per_K2_per_mol_of_atoms": 0.38, "density_g_per_cm3": 8.26, "volume_Å3_per_atom": 28.57, "magnetic_order": "ferromagnetic", "kind_of_order_is_decided_in_this_method": false, "net_moment_μB_per_formula_unit": 14.07, "formation_energy_with_spin_orbit_eV_per_atom": -0.609, "band_gap_with_spin_orbit_eV": 0.0, "states_at_fermi_level_with_spin_orbit_per_eV_per_atom": 0.25, "dimensions_of_bonding": 3, "is_polar": true, "nearest_neighbours_Å": {"In–In": 2.97, "Tl–In": 2.99, "Eu–Tl": 3.29, "Eu–In": 3.3}, "neighbours": {"Eu1": "3 Tl at 3.29 Å, 9 In (3 at 3.34 and 6 at 3.72 Å) and 2 Eu at 3.95 Å", "Eu2": "9 In (3 at 3.30, 3 at 3.31 and 3 at 3.68 Å), 3 Tl at 3.74 Å and 2 Eu at 3.95 Å", "Tl": "4 In (3 at 2.99 and 1 at 3.23 Å) and 6 Eu (3 at 3.29 and 3 at 3.74 Å)", "In1": "3 In at 2.97 Å, 1 Tl at 3.23 Å and 6 Eu (3 at 3.34 and 3 at 3.68 Å)", "In2": "3 Tl at 2.99 Å, 1 In at 3.20 Å and 6 Eu (3 at 3.30 and 3 at 3.72 Å)", "In3": "4 In (3 at 2.97 and 1 at 3.20 Å) and 6 Eu (3 at 3.31 and 3 at 3.72 Å)"}, "lowest_mixture_of_other_formulas": [{"formula": "EuIn2", "space_group": "P6_3/mmc", "share_of_atoms": 0.75, "formation_energy_eV_per_atom": -0.647, "structure_is_from": "the Materials Project"}, {"formula": "EuTl2", "space_group": "P6_3/mmc", "share_of_atoms": 0.25, "formation_energy_eV_per_atom": -0.437, "structure_is_from": "the Materials Project"}], "energy_above_that_mixture_meV_per_atom": 4}, "notes_on_the_results": {"notes": ["The formation energy is relative to distorted bcc Eu (antiferromagnetic in r²SCAN), hcp Tl and tetragonal In.", "The relaxed crystal is itself among the listed phases, one from OQMD.", "The magnetic order is undecided, since the lowest states are too close to rank with confidence.", "Its electrons could fill whole bands, but these overlap the next by at least 0.76 eV."]}, "run_times": {"relaxation_and_ground_state": ["The learned potential PET-OMat, first guess at the structure, which DFT may not use (6 atoms): 7 s on 4 vCPUs (Intel Xeon).", "Our DFT code, r²SCAN single point, 7 runs (spin-polarised): from 12 s (6 atoms, 75 k-points) to 86 s (6 atoms, 700 k-points) on 4 vCPUs (Intel Xeon), summing to 3.2 min.", "Our DFT code, r²SCAN single point, 8 runs (spin-polarised): from 8 s (12 atoms, 144 k-points, light settings) to 42 s (24 atoms, 72 k-points, light settings) on 16 vCPUs, summing to 2.8 min.", "Our DFT code, r²SCAN relaxation (6 atoms, 288 k-points, spin-polarised, 5 steps): 20 s on 16 vCPUs (Intel Xeon).", "Our DFT code, r²SCAN single point with band energies (6 atoms, 800 k-points, bands at 192 k-points, spin-polarised): 57 s on 16 vCPUs (Intel Xeon).", "Our DFT code, r²SCAN single point with density of states (6 atoms, 144 k-points, 1,152-point k-mesh for the density of states, spin-polarised): 8 s on 16 vCPUs (AMD EPYC).", "Our DFT code, r²SCAN+SOC single point with density of states (6 atoms, 144 k-points, 1,152-point k-mesh for the density of states): 53 s on 16 vCPUs (Intel Xeon).", "Together these used 94 vCPU-minutes."]}}